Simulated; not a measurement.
{"formula": "C16H8O10V2", "space_group": "I4_122", "property": "dielectric response", "method": {"name": "r²SCAN+rVV10 finite displacements for the vibrations and the Born charges, by forces and Berry phases, and HSE06 perturbation theory for the electronic permittivity, at 0 K, in its magnetic order", "program": "dft", "known_error": "In our tests of this method on magnetic insulators in which HSE06 gave a value, most of them with a U, the electronic permittivity was typically 5% from the measured one (12 crystals, whose mean errors reached 10%), and the static one typically 7% (15, many measured at room temperature, whose mean errors reached 21%), but no tested crystal was molecular or hydrogen-bonded."}, "notes": ["Perturbation theory here doesn't take r²SCAN with spin, so the electronic permittivity is HSE06's, on the same structure.", "Harmonic stretches of bonds to H lie several per cent above the real ones.", "Any group that turns in the real crystal, and would add to the static permittivity, is held here in one orientation.", "The indices and the reflectance, at normal incidence, hold well below the gap and above the vibrations, and the polarisability is by Clausius and Mossotti's relation. A single permittivity is a mean over directions, and the single index and the reflectance follow from the mean electronic permittivity. The principal indices are listed lowest first, and the birefringence is their spread.", "Tensors have x along a and y in the plane of a and b, and a Born tensor is that of the atom at its site's listed position, with a row for each direction of the field. An element's sites are numbered in the structure's order.", "The listed frequencies are harmonic, at Γ and transverse, with each degenerate set given once. Stability away from Γ wasn't calculated.", "The static permittivity is for a cell that keeps its shape, so it leaves out any part from a piezoelectric strain.", "The remaining notes are on the crystal's structure and ground state.", "Without a U, the gap in r²SCAN+rVV10 of a compound with moments on an open d shell can be several times too narrow.", "r²SCAN+rVV10 can choose the wrong magnetic order, or give one to a crystal that really has none."], "caution": "Some of these results are doubtful; see the notes after them.", "structure": {"cell": {"a": 15.106, "c": 12.076}, "sites": [["V", "8e", 0.1896, 0.8104, 0], ["H", "8c", 0, 0, 0.1165], ["H", "8f", 0.6874, 0.25, 0.125], ["H", "16g", 0.0664, 0.6258, 0.8276], ["C", "8c", 0, 0, 0.2061], ["C", "8c", 0, 0, 0.439], ["C", "16g", 0.0382, 0.5695, 0.8703], ["C", "16g", 0.0403, 0.5684, 0.9856], ["C", "16g", 0.0886, 0.64, 0.0449], ["O", "8f", 0.7512, 0.25, 0.125], ["O", "16g", 0.103, 0.7108, -0.0078], ["O", "16g", 0.1138, 0.6234, 0.1423]], "relaxed_in": "r²SCAN+rVV10", "starting_structure": "a measured one from the Crystallography Open Database"}, "values": {"static_permittivity": 2.83, "electronic_permittivity": 2.15, "ionic_permittivity": 0.68, "refractive_index": 1.47, "principal_refractive_indices": [1.409, 1.409, 1.572], "birefringence": 0.163, "reflectance_below_the_gap": 0.036, "electronic_polarisability_Å3_per_formula_unit": 45.5, "static_permittivity_tensor": [[2.48, 0, 0], [0, 2.48, 0], [0, 0, 3.52]], "electronic_permittivity_tensor": [[1.99, 0, 0], [0, 1.99, 0], [0, 0, 2.47]], "born_charges_e": [{"site": "V", "mean": 3.32, "tensor": [[2.85, 0.01, -0.25], [0.01, 2.85, -0.25], [-0.33, -0.33, 4.25]]}, {"site": "H1", "mean": 0.15, "tensor": [[0.2, -0.07, 0], [-0.08, 0.17, 0], [0, 0, 0.07]]}, {"site": "H2", "mean": 0.31, "tensor": [[0.19, 0, 0], [0, 0.38, -0.03], [0, -0.07, 0.35]]}, {"site": "H3", "mean": 0.1, "tensor": [[0.11, -0.01, 0.07], [-0.02, 0.08, 0.12], [0.03, 0.15, 0.12]]}, {"site": "C1", "mean": -0.08, "tensor": [[-0.1, -0.08, 0], [0.06, 0.08, 0], [0, 0, -0.22]]}, {"site": "C2", "mean": 0.08, "tensor": [[-0.14, 0.18, 0], [0.14, -0.24, 0], [0, 0, 0.63]]}, {"site": "C3", "mean": -0.12, "tensor": [[-0.11, -0.08, 0.14], [-0.02, -0.09, 0.16], [0.07, -0.12, -0.17]]}, {"site": "C4", "mean": -0.26, "tensor": [[-0.14, -0.17, -0.12], [-0.13, -0.32, -0.12], [-0.15, -0.03, -0.33]]}, {"site": "C5", "mean": 2.15, "tensor": [[0.97, 0.94, 0.83], [0.82, 2.48, -0.11], [0.99, -0.53, 2.99]]}, {"site": "O1", "mean": -1.24, "tensor": [[-0.8, 0, 0], [0, -1.08, -0.62], [0, -0.45, -1.85]]}, {"site": "O2", "mean": -1.5, "tensor": [[-0.88, -0.89, -0.07], [-0.86, -2.3, 0.27], [0.04, 0.73, -1.33]]}, {"site": "O3", "mean": -1.62, "tensor": [[-1.03, -0.44, -0.85], [-0.45, -0.94, -0.14], [-1.29, -0.31, -2.9]]}], "infrared_active_frequencies_cm-1": [52, 66, 68, 116, 126, 134, 155, 156, 175, 184, 191, 193, 205, 214, 231, 250, 256, 267, 268, 274, 290, 325, 331, 349, 399, 430, 434, 465, 475, 481, 501, 502, 520, 533, 584, 614, 641, 667, 672, 703, 712, 715, 723, 770, 772, 792, 822, 888, 901, 920, 937, 948, 948, 950, 962, 964, 1012, 1111, 1132, 1139, 1212, 1273, 1275, 1363, 1375, 1385, 1400, 1411, 1435, 1456, 1476, 1532, 1532, 1594, 1619, 1626, 1634, 3178, 3179, 3186, 3207, 3788], "permittivity_that_each_adds": [0.01, 0.0, 0.0, 0.0, 0.0, 0.0, 0.0, 0.0, 0.01, 0.0, 0.03, 0.0, 0.02, 0.0, 0.01, 0.03, 0.01, 0.01, 0.03, 0.0, 0.01, 0.03, 0.02, 0.08, 0.01, 0.0, 0.03, 0.0, 0.02, 0.02, 0.03, 0.03, 0.04, 0.01, 0.0, 0.01, 0.0, 0.01, 0.0, 0.0, 0.0, 0.01, 0.01, 0.0, 0.0, 0.0, 0.0, 0.01, 0.0, 0.0, 0.0, 0.0, 0.0, 0.0, 0.0, 0.0, 0.0, 0.0, 0.0, 0.0, 0.0, 0.0, 0.0, 0.02, 0.0, 0.0, 0.02, 0.01, 0.01, 0.01, 0.0, 0.04, 0.0, 0.01, 0.0, 0.0, 0.0, 0.0, 0.0, 0.0, 0.0, 0.0], "other_optical_frequencies_cm-1": [106, 107, 117, 128, 131, 141, 146, 157, 173, 205, 206, 224, 225, 235, 259, 267, 278, 295, 331, 349, 365, 445, 475, 476, 480, 485, 485, 489, 496, 537, 613, 615, 636, 670, 769, 779, 794, 796, 796, 828, 911, 950, 950, 951, 970, 971, 1012, 1020, 1021, 1111, 1173, 1173, 1211, 1321, 1325, 1411, 1444, 1455, 1459, 1477, 1482, 1539, 1546, 1607, 1628, 1634, 1643, 3179, 3186, 3186, 3207, 3210, 3210, 3788, 3788], "highest_polar_longitudinal_frequency_cm-1": 3788}, "ground_state": {"method": "r²SCAN+rVV10", "program": "dft", "energy_above_hull_meV_per_atom": 175, "magnetic_order": "antiferromagnetic"}, "notes_on_the_results": {"notes": ["Of the 0.68 that the ions add to the mean permittivity, 0.08 comes from the vibration at 349 cm⁻¹ (kinetic energy 72% H and 20% O). The polar vibrations' mean frequency, weighted by what each adds and taken over inverse squares, is 365 cm⁻¹. That leaves out those under 191 cm⁻¹, which together add only 0.03.", "The lowest optical vibration's kinetic energy is 75% C and 15% O, and the highest one's 94% H.", "Where the gap without exact exchange is narrow or closed, as it is here, HSE06's electronic permittivity can be far off.", "For comparison, the crystal was relaxed again and calculated wholly in PBEsol, with a U of 2.4 eV on V, without dispersion forces. Its volume there is 0.9% larger. Its gap on the k-mesh is then 1.69 eV. That gives a mean electronic permittivity of 2.35 and a static one of 3.07, with the lowest vibration at 51 cm⁻¹. That relaxation, and any run in PBEsol with phonons or Berry phases, count in this record's times, but not in its values."]}, "run_times": {"this_property": ["r²SCAN+rVV10 finite-difference Γ-point phonons with their ground state (72 atoms, 3×3×3 k-mesh, spin-polarised): 3.6 h on 16 vCPUs (Intel Xeon).", "r²SCAN+rVV10 single point with Berry-phase polarisation, 55 runs (72 atoms, 3×3×3 k-mesh, spin-polarised): 80 s to 5.1 min each on 16 vCPUs, summing to 2.4 h.", "HSE06 single point (72 atoms, 2×2×2 k-mesh, spin-polarised): 4.7 min on 16 vCPUs (Intel Xeon).", "HSE06 DFPT permittivity and Born charges with their ground state (72 atoms, 2×2×2 k-mesh, further k-points of its own for the field's response, spin-polarised): 37 min on 32 vCPUs (Intel Xeon).", "PBEsol+U single point, 3 runs (72 atoms, spin-polarised): from 27 s (2×2×2 k-mesh) to 49 s (3×3×3 k-mesh) on 16 vCPUs (Intel Xeon), summing to 1.7 min.", "PBEsol+U search for the lowest filling of the orbitals (72 atoms, 3 k-points, spin-polarised, light settings): 2.0 min on 16 vCPUs (Intel Xeon).", "PBEsol+U relaxation (72 atoms, 2×2×2 k-mesh, spin-polarised, 6 steps): 37 s on 16 vCPUs (Intel Xeon).", "PBEsol+U single point with band energies, 2 runs (72 atoms, 3×3×3 k-mesh, spin-polarised): 3.1 min (bands at 37 k-points) and 4.3 min (bands at 46 k-points) on 16 vCPUs (Intel Xeon).", "PBEsol+U DFPT Γ-point phonons, permittivity and Born charges with their ground state (72 atoms, 3×3×3 k-mesh, further k-points of its own for the field's response, spin-polarised): 1.7 h on 16 vCPUs (Intel Xeon).", "Together these used 147 vCPU-hours."]}}